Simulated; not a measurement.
{"fragment": "Al(CH3CH(CH2)CH3)(N(CH3)2)", "formula": "AlC6H15N", "abbreviations": {"CH3CH(CH2)CH3": "isobutyl, C4H9"}, "face": "Al₃Ta(110)", "about": "Part of a network of reactions for the thermal atomic layer deposition of Al3Ta on itself. The slab was cut from the crystal at rev-vdW-DF2's lattice (a = 3.846, c = 8.550 Å), and is 8.1 Å thick, with its lowest 57% of atoms held and Al outermost. In rev-vdW-DF2 it had the lowest surface energy of 23 endings of 9 low-index faces that aren't polar, each in its smallest cell, at chemical potentials midway between those of the film's equilibria with its two neighbouring solids. In rev-vdW-DF2's tests of this slab with Cl, CO and an adatom, a finer k-mesh than the energies' moved an energy of adsorption by up to 0.01 eV (0.7%), a wider cell (where the site was the same) by 0.01 eV (0.6%), and more held layers by 0.04 eV (2.3%), where the percentages are of those energies' mean size.", "method": "Plane-wave PAW DFT. rev-vdW-DF2 made the structures and vibrations, from starts that learned potentials proposed, and r²SCAN+rVV10, optB88-vdW and RPBE are single points on those structures. optB88-vdW is close kin to rev-vdW-DF2, so their agreement shows little, and RPBE has no dispersion, so it binds large fragments too weakly. A star marks what is adsorbed. Each fragment is alone in its cell on a clean face, where a film that grows is crowded and rough. Energies are electronic, with no zero-point energy unless they say so. The slab is Al66Ta18, with its lowest 48 atoms held, in a cell of 1.40 nm² by 27.5 Å, with a dipole correction. Its k-mesh is 2×2 shifted for structures and 3×3 for energies, which are extrapolated from a Gaussian smearing of 0.2 eV. Each energy had a search for lower electronic states. rev-vdW-DF2's also tested for a magnet, and the other methods have spin only where it found one. Free molecules and solids were relaxed in rev-vdW-DF2 too, in cells and meshes of their own, and each method has one cutoff for them and the slab. Atoms count as bonded within 1.22 times the sum of their covalent radii plus 0.1 Å, and hollows of different stacking aren't told apart. Wavenumbers are with the slab held still, so by the reduced mass the stretch of a bond to one of its atoms is too low, by up to about half where that atom is much the lighter.", "search": "The learned potential PET-MAD relaxed 112 starts, which were made by docking it at random sites. It then tried 96 changes to the lowest. Another learned potential relaxed 144 more starts. DFT relaxed 5 of the proposed structures.", "known_errors": ["Against 9 binding energies of H, O and small molecules on Ru, Rh and Ir, derived from measurements, the mean absolute error was 0.33 eV (29% of the mean size) in rev-vdW-DF2, 0.49 (43%) in r²SCAN+rVV10, 0.33 (29%) in optB88-vdW and 0.29 (25%) in RPBE. In rev-vdW-DF2, all of them were too strong. RPBE's error is mostly that of NH₃ and two alkanes, which it binds too weakly or not at all. In rev-vdW-DF2, 7 differences between them of over 0.2 eV (0.61 on average) were 25% off, and 100% had the right sign. So rev-vdW-DF2 missed our pass mark (0.2 eV and 25%, with differences under 50% off and 85% right in sign). Trends between faces are barely tested. No measured case had a halogen, a precursor or a large ligand, or was on Mo or a compound.", "In all 26 whole reactions that were checked against tabulated enthalpies (of metal halides, carbonyls and RuO₄), all four methods put the way from the gaseous precursor to the film too far uphill, by a mean 1.6 to 1.9 eV a molecule (47% to 57% of the mean size). Their spread doesn't show this error, and how it's shared among the steps is unknown.", "A random 75 early fragments were searched again, about three times as hard and from another seed. In rev-vdW-DF2 that found a state over 0.1 eV lower (3% of a mean formation energy) in 6 of them, by at most 0.8 eV. The larger ones among them had had about 50 to 65 starts on PET-MAD, where later ones have 112."], "first_starts_that_became_something_else_on_PET-MAD": {"Al(N(CH3)2)* + CH3CH(CH2)CH3*": 1}, "formation_energy_eV": {"reaction": "Al(solid) + 6 CH4(g) + NH3(g) → Al(CH3CH(CH2)CH3)(N(CH3)2)* + 6 H2(g)", "rev-vdW-DF2": 2.47, "r²SCAN+rVV10": 2.94, "optB88-vdW": 2.25, "RPBE": 4.65, "range": "2.40 eV, 78% of their mean size (0.69 eV without RPBE)", "signs": "agree"}, "in_rev-vdW-DF2": {"bonded": "Al to 3 Al and 1 Ta; N to 1 Al", "bonds_to_the_slab_Å": {"Al1–Ta(s)": [2.72], "Al1–Al(s)": [2.8, 2.8, 3.13], "N19–Al(s)": [2.01]}, "own_bonds_Å": {"Al1–C2": 1.99, "C2–C5": 1.54, "C5–C7": 1.53, "C5–C11": 1.53, "Al1–N19": 1.99, "C15–N19": 1.48, "N19–C20": 1.48}, "bader_charge_e": -0.28, "bader_charges_e": {"Al1": 1.41, "C2": -0.67, "C5": 0.08, "C7": 0.02, "C11": 0.03, "C15": 0.28, "N19": -1.5, "C20": 0.29}, "work_function_eV": {"clean": 4.01, "with_it": 3.55}, "d_band_centre_of_the_bonded_atoms_when_clean_eV": 0.47, "largest_move_of_a_slab_atom_Å": 0.18, "poses_and_their_eV_above_it_on_the_structures_mesh": [["Al to 3 Al and 1 Ta; N to 1 Al", 0.0], ["Al to 4 Al and 1 Ta; N to 1 Al", 0.02], ["Al to 3 Al and 1 Ta; N to 1 Al", 0.03], ["Al to 3 Al and 1 Ta; N to 1 Al", 0.12]], "structure_Å": "Al1 0.00 0.00 1.47; C2 1.02 0.74 3.02; H3 2.09 0.53 2.81; H4 0.78 0.18 3.95; C5 0.84 2.24 3.29; H6 0.99 2.80 2.34; C7 -0.57 2.56 3.77; H8 -1.33 2.25 3.03; H9 -0.71 3.64 3.94; H10 -0.79 2.04 4.71; C11 1.89 2.78 4.27; H12 1.80 2.28 5.24; H13 1.77 3.87 4.43; H14 2.91 2.60 3.89; C15 -2.51 -0.78 2.71; H16 -2.93 0.02 2.08; H17 -2.26 -0.36 3.70; H18 -3.30 -1.55 2.85; N19 -1.31 -1.37 2.07; C20 -0.77 -2.42 2.95; H21 -1.50 -3.24 3.07; H22 0.15 -2.85 2.51; H23 -0.52 -2.02 3.95; Ta(s) -0.09 0.24 -1.23; Al(s) 1.32 -1.95 -0.05; Al(s) -1.53 -1.94 0.16; Al(s) 1.29 2.41 -0.05"}, "run_times": ["a search for a fragment's poses with the learned potential PET-MAD (107 atoms): 970 s on 16 vCPUs (AMD EPYC).", "relaxations with a learned potential, and not DFT (107 atoms): 29 s on one shared H100.", "rev-vdW-DF2 relaxation of a slab, 6 runs (84 to 107 atoms): 35 to 655 s each on 16 vCPUs (AMD EPYC, Intel Xeon).", "rev-vdW-DF2 single point on a slab, with a search for lower electronic states, 4 runs (84 to 107 atoms): 17 to 271 s each on 16 vCPUs (AMD EPYC).", "r²SCAN+rVV10 single point on a slab, with a search for lower electronic states, 2 runs (84 to 107 atoms): 101 to 368 s each on 16 vCPUs (AMD EPYC, Intel Xeon).", "optB88-vdW single point on a slab, with a search for lower electronic states, 2 runs (84 to 107 atoms): 38 to 133 s each on 16 vCPUs (AMD EPYC).", "RPBE single point on a slab, with a search for lower electronic states, 2 runs (84 to 107 atoms): 43 to 53 s each on 16 vCPUs (AMD EPYC).", "rev-vdW-DF2 force constants of an adsorbate by finite differences in the DFT code, 4 runs (107 atoms): 616 to 1,977 s each on 16 vCPUs (AMD EPYC, Intel Xeon)."]}